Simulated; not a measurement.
{"formula": "BaMnO3", "space_group": "P6_3/mmc", "property": "the paramagnet's gap, local moment and mass enhancement, from its frontier d bands alone", "method": {"name": "DMFT on the frontier bands, starting from the crystal as relaxed in r²SCAN+U (U = 1.7 eV on Mn)", "program": "w2dynamics 1.1.5; Quantum ESPRESSO 7.5; our DFT code; TRIQS 4.0.2", "settings": {"bands": "r2scan", "kelvin": 600}, "run_in": "r²SCAN+DMFT on the frontier bands at 600 K", "by_quantity": ["band gap: r²SCAN+DMFT on the frontier bands at 600 K, paramagnetic"], "in_general": "Dynamical mean-field theory, by quantum Monte Carlo without magnetic order, on only the r²SCAN d bands at the Fermi level, which must stand apart. U and J come from the constrained RPA, raised by 15% (PBEsol's by 30%) where only some d orbitals count. Only density–density terms are kept. Correlations between atoms, spin–orbit coupling and other bands, which may narrow a gap, are left out. Quantum ESPRESSO gives the bands, our DFT code U and J, w2dynamics the impurity's solution, and TRIQS the lattice sums. Our own scripts choose the bands, run the loop, fit the self-energy, and derive gaps, masses and γ.", "caveats": ["Whether and by how much the calculated U and J are raised was chosen here to suit measured gaps and heat capacities, perhaps including this crystal's."]}, "structure": {"cell": {"a": 5.715, "c": 4.842}, "sites": [["Ba", "2c", "1/3", "2/3", 0.25], ["Mn", "2a", 0, 0, 0], ["O", "6h", 0.8517, 0.7034, 0.25]], "relaxed_in": "r²SCAN+U (U = 1.7 eV on Mn)", "starting_structure": "a calculated one from the Materials Project"}, "values": {"paramagnet's_state_by_DMFT_on_the_frontier_bands_(insulator_semimetal_bad_metal_damped_metal_or_Fermi_liquid)": "insulator", "paramagnet's_gap_by_DMFT_on_the_frontier_bands_in_eV": 3.3, "gap_clear_of_the_other_bands_in_DMFT_on_the_frontier_bands": true, "mass_enhancement_by_DMFT_on_the_frontier_bands": null, "electronic_heat_capacity_coefficient_γ_by_DMFT_on_the_frontier_bands_per_formula_unit_in_mJ/(mol_K²)": null, "paramagnet's_lasting_local_moment_along_one_axis_by_DMFT_on_the_frontier_bands_in_μB": 3.0, "instantaneous_local_moment_along_one_axis_by_DMFT_on_the_frontier_bands_in_μB": 2.97}, "notes_on_the_results": {"notes": ["DMFT of the paramagnet at 600 K, by w2dynamics and TRIQS on Mn's t₂g bands alone, which in Quantum ESPRESSO's r²SCAN (with PBEsol's pseudopotentials) without spin are 2.77 eV wide and hold 3 electrons in three orbitals on each Mn. The constrained RPA, by our DFT code, gives 3.7 and 0.44 eV, which are raised by 15% to U = 4.2 and J = 0.50 eV, since it screens too much. That raise was chosen to suit known oxides, and near a Mott transition it decides whether there is a gap.", "The paramagnet is an insulator, with a gap of 3.3 eV, where the bands have none. That counts these bands alone. In r²SCAN the nearest others lie 1.8 eV below the Fermi level and 2.3 eV above it, which is outside the gap if it opens evenly about that level.", "The number of electrons on each Mn fluctuates by ±0.20. Electrons in each orbital, lowest level first (x lies along a, and z at right angles to a and b): t₂g 1.00 × 2; t₂g (dz²) 1.00. The bands have 1.04 and 0.93.", "Its moment is 2.97 μB at any instant, as a root mean square along one axis, and 2.96 μB of that lasts rather than being screened. The states peak at roughly −2.2 and +2.5 eV from the middle of the gap."], "on_the_method": {"caveats": ["The paramagnet is an insulator, with a gap of 3.3 eV, where the bands have none. That counts these bands alone."]}}, "run_times": {"this_calculation": ["Quantum ESPRESSO, r²SCAN ground state and orbital-projected bands (10 atoms): 18 min on 16 vCPUs (Intel Xeon)."]}}